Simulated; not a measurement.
{"what": "the Si 2p and O 1s XPS lines at a defect", "defect": "a dangling bond on Si, backed by one Ge, one O and one Si", "place": "0.7 Å into the Si₀.₅Ge₀.₅ from interface 2, strained Si₀.₅Ge₀.₅(001) under SiO₂", "stack": "SiO₂ on strained Si₀.₅Ge₀.₅(001)", "series": ["XPS lines: the dangling bond left at site 111 in a stack of SiO₂ on Si(001) (model 3), and in stacks of the same bonding, by the channel's share of Ge", "XPS lines: the dangling bonds of one stack, in a stack of SiO₂ on strained Si₀.₅Ge₀.₅(001)"], "model": "The clean cell has 208 atoms and is 10.9 × 10.9 Å in the plane. It repeats 18 Å of Si₀.₅Ge₀.₅ and 12 Å of amorphous SiO₂, with no vacuum. In the plane the Si₀.₅Ge₀.₅ has r²SCAN's lattice constant of Si (a = 5.444 Å). The alloy is ordered, but its atoms that bond to the film's anions are all Si, and so are those that bear H. Its band edges are those of a 16-atom cell, which in r²SCAN lay within 0.06 eV (about 10% of the gap) of the mean of six random 64-atom ones. The film is one small, fully bonded network of about 2.2 g/cm³, which stands in for the glass. The channel's atoms with one, two and three bonds to O number 2, 5 and 2 at interface 1, and 2, 5 and 0 at interface 2. The cell has the bonds of a model of SiO₂ on Si(001). That is one of 48 networks that were annealed by switching bonds under a model of springs, with six H atoms on chosen sorts of site. The learned potential PET-MAD relaxed the lowest, and r²SCAN chose among eight for a low energy, a clean gap, a small field in the channel and a usual density. The cell was aged until 47 anneals and pushes with PET-MAD proposed nothing that r²SCAN put 0.01 eV lower. r²SCAN then relaxed its atoms and its period. A real interface has many local structures, and this is only one. The disorder of so small a cell leaves a built-in field of about 0.5 V/nm in the film, in HSE06, which shifts its levels with depth.", "method": "XPS binding energies by ΔSCF in VASP 6.6.1, with plane waves to 420 eV and PAW potentials, in the screened hybrid HSE06, the meta-GGA r²SCAN and the GGA PBEsol, each self-consistent. A binding energy is the total energy with one core electron taken from one atom, less the ground state's, with the atoms held. The valence electrons relax about the hole. The hole is spherical and has no spin, and the other core electrons are frozen, so there are no multiplets, spin–orbit splittings, satellites or widths. The structures were relaxed beforehand in our DFT code's HSE06. The runs have the one k-point (¼, ¼, ¼). The electron leaves the cell, and the hole's periodic images are removed by this study's own solution of Komsa and Pasquarello's model, with the layers' calculated optical permittivities. That leaves a lone hole at its nearest interface, with the thick layer on each side going on for ever, and with any layer of under 8.5 Å between them as it is. No layer has free carriers. The defect has the lowest form that a search found near its site, from starts that were built by rule or proposed by learned potentials. It's named as it was built, and its bonds show what it became. Only a few of the added and near atoms have a hole. Most near ones were picked for a bond to an added atom or for the largest change of their potential in our DFT code, so they aren't typical. Each charge has the spin that a search for lower electronic states found in our DFT code, and keeps it with the hole. Of the charges that stayed at the defect, those given are up to three that HSE06 has lowest as the Fermi level crosses the gap of Si₀.₅Ge₀.₅, with the one at its top, and the neutral one of a bare O vacancy. None under −4 was tried, and those over +4 only for some impurities and added protons. The defect's own images are removed by that model too, with static permittivities, and its cell is lined up with the clean stack at the far atoms. The PAW files are Ge_d_GW, H, O and Si_GW. VASP's warning from BRMIX comes once, as a charged cell's run starts from neutral atoms' densities, and is harmless there. Where mixing didn't settle, a run went on by direct minimisation, and any error from FEXCP is that first try's.", "known_errors": "Against measurements, this study's HSE06 values (r²SCAN's at metals) were off on average by 0.32 eV (28.4%) in 55 shifts of atoms at interfaces or defects (with the right sign in 50 of the 51 of 0.3 eV or more), 0.33 eV (12.1%) in 16 shifts between layers (with the right sign in 16 of the 16 of 0.3 eV or more) and 0.42 eV (42% of a typical shift of 1 eV) in 38 lines counted from another element's or from a metal's Fermi level. Our marks are 25% with nine right signs in ten for each of the first two groups, and 0.5 eV for the third. By those, the first misses. Without GeO₂'s values, whose miss led us to change Ge's PAW file, the first group was 0.29 eV (26.6%) off, and the first misses. 49 more measured values have no calculated one. A measured peak's assignment to a bonding is itself often inferred, and some were measured on another shell, as Ga's and Ge's 3d. Of the shifts in the first two groups, Si's 36 were 0.20 eV (10.8%) off; O's 12 were 0.50 eV (32.1%) off. As a test of the frozen core, HSE06's shifts between gas molecules were set against all-electron ΔSCF in PySCF: Si 2p was, on average over 5 shifts, 0.26 eV (12%) too large; O 1s was, on average over 15 shifts, 0.02 eV (1%) off. In r²SCAN, a cell of twice the area moved six shifts in three clean stacks by up to 0.04 eV (4% of a shift of 1 eV), and a 4 × 4 mesh of k-points by up to 0.01. A shift between two layers includes this model's interface dipole. Its error can only be judged from the band offsets, which have the functional's own error too. In our DFT code's HSE06 its barrier for electrons from Si₀.₅Ge₀.₅ into amorphous SiO₂, as a mean over its interfaces, is 0.70 eV (23%) under one laboratory's measurement. Over this study's defects the size checks average 0.02, 0.03 and 0.07 eV at charges 0, ±1 and ±2 (about 9, 3 and 6% of the initial-state changes), though far-reaching forms have none. At ±3 and ±4, where few have one, the correction for the defect's images averages 0.4 eV (25%). No higher charge has one, so those are the least sure. ", "notes": ["An unpaired electron splits the lines of the atoms that it lies on, and the values are of the mean.", "No value is given where it wasn't run, as r²SCAN's hole had drawn electrons into an empty level. That is so in HSE06 for Si1 in charge +1 and Si1 in charge 0.", "No value is given where the hole pulls an empty level under the filled ones, and draws electrons into it, which sudden photoemission need not do. That is so in r²SCAN and PBEsol for Si1 in charge +1, O154 in charge +1 and Si1 in charge 0."], "conventions": "A shift is positive where the binding energy is higher, and counts from a layer's mean line in the clean stack: Si 2p from that of the Si₀.₅Ge₀.₅ and O 1s from that of the amorphous SiO₂. A mean line is that of the layer's regular inner atoms, with their mean initial state and the mean screening of up to three of them. A shift's initial-state part is that of the core's Kohn–Sham level in the ground state, and its final-state part is the rest, which comes from how the hole is screened. Each binding energy is calculated as a difference from the same line in a gas, and put on an absolute scale by the measured Si 2p at 107.3 eV in SiH₄ (as given in Ozaki, arXiv:1607.05544, 2016) and O 1s at 539.9 eV in H₂O (as given in Huang, J. Chem. Theory Comput., 20, 7990, 2024). A shift uses no measured value. The valence edge of Si₀.₅Ge₀.₅ is its bulk's, at the layer's middle in the clean stack, in each functional's own bands, and a crystal's includes spin–orbit coupling. Its distance from this cell's last filled level is our DFT code's, with r²SCAN's for PBEsol. A measurement from the Fermi level is higher by that level's height over the edge. An IAO charge is an atom's charge in our DFT code's intrinsic atomic orbitals, in HSE06, without the hole. Atoms keep their numbers in the clean stack. A depth counts from the plane that divides two layers, which an interface's own atoms can lie on either side of. Both interfaces are strained Si₀.₅Ge₀.₅(001) under SiO₂. Added atoms follow the last. A change is an atom's binding energy with the defect, less its own in the clean stack. Places in Å count from the defect's centre, with z across the layers. A size check is what a cell of twice the area, relaxed again, would add to a line's initial-state part, going by the potential at that atom in our DFT code's HSE06. The values don't include it.", "mean_lines_of_the_clean_stack": [{"line": "Si 2p", "layer": "Si₀.₅Ge₀.₅", "inner_atoms": 36, "of_which_a_hole_counts_in_the_mean": 1, "shift_eV": "the zero", "Si 2p binding energy from the valence edge of Si₀.₅Ge₀.₅, eV": {"HSE06": 99.67, "r²SCAN": 99.78, "PBEsol": 100.07}, "standard_deviation_of_their_initial_state_shifts_in_PBEsol_eV": 0.07, "slope_of_the_layer's_initial_state_shifts_along_z_in_PBEsol_eV_per_nm": -0.03, "part of the line that is screening by the other layers, in the continuum model, eV": 0.02}, {"line": "Si 2p", "layer": "amorphous SiO₂", "inner_atoms": 17, "of_which_a_hole_counts_in_the_mean": 3, "shift_eV": {"HSE06": 4.2, "r²SCAN": 4.3, "PBEsol": 3.9}, "Si 2p binding energy from the valence edge of Si₀.₅Ge₀.₅, eV": {"HSE06": 103.86, "r²SCAN": 104.08, "PBEsol": 103.98}, "standard_deviation_of_their_initial_state_shifts_in_PBEsol_eV": 0.23, "slope_of_the_layer's_initial_state_shifts_along_z_in_PBEsol_eV_per_nm": 0.69, "part of the line that is screening by the other layers, in the continuum model, eV": -0.24}, {"line": "O 1s", "layer": "amorphous SiO₂", "inner_atoms": 28, "of_which_a_hole_counts_in_the_mean": 3, "shift_eV": "the zero", "O 1s binding energy from the valence edge of Si₀.₅Ge₀.₅, eV": {"HSE06": 532.85, "r²SCAN": 533.13, "PBEsol": 533.27}, "standard_deviation_of_their_initial_state_shifts_in_PBEsol_eV": 0.15, "slope_of_the_layer's_initial_state_shifts_along_z_in_PBEsol_eV_per_nm": 0.69, "part of the line that is screening by the other layers, in the continuum model, eV": -0.24}], "the_same_atoms_in_the_clean_stack": [{"atom": "Si1", "place": "0.7 Å into the Si₀.₅Ge₀.₅ from interface 2", "bonds_angstrom": {"H111": 1.459, "O154": 1.636, "Si10": 2.336, "Ge9": 2.362}, "iao_charge": 0.71, "Si 2p shift, eV": {"HSE06": 0.91, "r²SCAN": 0.95, "PBEsol": 0.78}, "parts_of_PBEsol's_shift_eV": {"initial_state": 0.19, "final_state": 0.59}}, {"atom": "O154", "place": "0.1 Å into the amorphous SiO₂ from interface 2", "bonds_angstrom": {"Si129": 1.611, "Si1": 1.636}, "bond_angles_degrees": [154], "iao_charge": -0.92, "O 1s shift, eV": {"HSE06": -1.04, "r²SCAN": -1.04, "PBEsol": -1.04}, "parts_of_PBEsol's_shift_eV": {"initial_state": -0.08, "final_state": -0.96}}], "with_the_defect": [{"charge": "+1", "net_spin_moment_mu_B": 0, "Fermi levels at which our DFT code's HSE06 has it lowest of the charges that stayed at the defect, in eV over the valence edge of Si₀.₅Ge₀.₅ where that layer comes nearest, in a gap of 0.74 eV": [0.0, 0.11], "place": "1.0 Å into the Si₀.₅Ge₀.₅ from interface 2", "atoms_with_a_hole": [{"atom": "Si1", "which": "0.0 Å from the defect's centre", "place": "1.0 Å into the Si₀.₅Ge₀.₅ from interface 2", "bonds_angstrom": {"O154": 1.592, "Si10": 2.296, "Ge9": 2.334}, "bond_angles_degrees": [118, 119, 121], "iao_charge": 0.89, "size_check_eV": -0.01}, {"atom": "O154", "which": "1.6 Å from the defect's centre", "place": "0.4 Å into the amorphous SiO₂ from interface 2", "bonds_angstrom": {"Si1": 1.592, "Si129": 1.649}, "bond_angles_degrees": [163], "iao_charge": -0.86, "O 1s shift, eV": {"HSE06": -0.19}, "change_eV": {"HSE06": 0.85}, "size_check_eV": 0.0}], "near_atoms_angstrom": {"Si1": [0.0, 0.0, 0.0], "O154": [-0.57, -0.59, -1.36], "Si10": [1.62, -1.2, 1.09], "Ge9": [-1.17, 1.64, 1.18], "Si129": [-1.58, -1.22, -2.51], "O187": [2.27, 1.88, -1.34], "Si19": [0.2, -2.46, 2.49], "Ge22": [-2.54, 0.16, 2.55], "O185": [-2.59, -2.21, -1.72], "Ge18": [2.96, 0.31, 2.41], "Si4": [2.67, -2.74, -0.37], "Si6": [-2.74, 2.69, -0.21], "Si17": [0.28, 3.02, 2.46], "O156": [-1.8, 3.17, -1.44], "O189": [-2.35, 0.02, -3.18], "O178": [1.11, 1.37, -3.62], "Ge11": [-1.13, -3.75, 1.0]}, "PBEsol's initial-state changes of the near atoms' lines, with no hole, eV": {"Si1 2p": 1.64, "O154 1s": 1.13, "Si10 2p": 0.55, "Ge9 2p": 0.67, "Si129 2p": 0.56, "O187 1s": 0.5, "Si19 2p": 0.38, "Ge22 2p": 0.43, "O185 1s": 0.47, "Ge18 2p": 0.3, "Si4 2p": 0.34, "Si6 2p": 0.4, "Si17 2p": 0.29, "O156 1s": 0.3, "O189 1s": 0.28, "O178 1s": 0.27, "Ge11 2p": 0.27}}, {"charge": "0", "net_spin_moment_mu_B": 1, "hirshfeld_spins_in_dft's_HSE06": {"Si1": 0.53}, "Fermi levels at which our DFT code's HSE06 has it lowest of the charges that stayed at the defect, in eV over the valence edge of Si₀.₅Ge₀.₅ where that layer comes nearest, in a gap of 0.74 eV": [0.11, 0.74], "place": "0.7 Å into the Si₀.₅Ge₀.₅ from interface 2", "atoms_with_a_hole": [{"atom": "Si1", "which": "0.0 Å from the defect's centre", "place": "0.7 Å into the Si₀.₅Ge₀.₅ from interface 2", "bonds_angstrom": {"O154": 1.634, "Si10": 2.318, "Ge9": 2.366}, "bond_angles_degrees": [109, 111, 116], "iao_charge": 0.57, "size_check_eV": -0.01}, {"atom": "O154", "which": "1.6 Å from the defect's centre", "place": "0.4 Å into the amorphous SiO₂ from interface 2", "bonds_angstrom": {"Si129": 1.61, "Si1": 1.634}, "bond_angles_degrees": [167], "iao_charge": -0.9, "O 1s shift, eV": {"HSE06": -1.09, "r²SCAN": -1.09, "PBEsol": -1.09}, "parts_of_PBEsol's_shift_eV": {"initial_state": 0.09, "final_state": -1.18}, "change_eV": {"HSE06": -0.05, "r²SCAN": -0.05, "PBEsol": -0.05}, "parts_of_PBEsol's_change_eV": {"initial_state": 0.17, "final_state": -0.22}, "size_check_eV": -0.01}], "near_atoms_angstrom": {"Si1": [0.0, 0.0, 0.0], "O154": [-0.82, -0.89, -1.1], "Si10": [1.34, -1.35, 1.32], "Ge9": [-1.34, 1.35, 1.41], "O187": [2.24, 1.74, -1.13], "Si129": [-1.81, -1.47, -2.23], "O178": [1.02, 1.19, -3.39], "Si4": [2.46, -2.88, -0.08], "Ge18": [2.74, 0.09, 2.64], "O156": [-2.02, 3.01, -1.15], "Si19": [0.02, -2.65, 2.75], "Si6": [-2.92, 2.49, 0.1], "Si17": [0.06, 2.8, 2.67], "O189": [-2.58, -0.22, -2.92], "Si133": [2.46, 1.4, -2.7], "Ge22": [-2.73, -0.01, 2.81], "O161": [3.06, -2.12, -1.4]}, "PBEsol's initial-state changes of the near atoms' lines, with no hole, eV": {"Si1 2p": 0.27, "O154 1s": 0.17, "Si10 2p": -0.02, "Ge9 2p": 0.08, "O187 1s": 0.06, "Si129 2p": 0.04, "O178 1s": 0.02, "Si4 2p": 0.0, "Ge18 2p": -0.01, "O156 1s": 0.01, "Si19 2p": -0.04, "Si6 2p": 0.04, "Si17 2p": -0.01, "O189 1s": -0.05, "Si133 2p": 0.03, "Ge22 2p": 0.02, "O161 1s": -0.01}}], "median minutes for one hole on 32 CPUs, with each functional starting from the last one's orbitals": {"PBEsol": 4.3, "r²SCAN": 5.4, "HSE06": 21.2}, "run_times": ["single points of the ground state in VASP, in PBEsol, then r²SCAN, then HSE06, 3 runs (207 to 208 atoms): 1,834 to 6,698 s each on 32 vCPUs (AMD EPYC).", "single points with a core hole in VASP, in PBEsol, then r²SCAN, then HSE06, 11 runs (207 to 208 atoms): 1,587 to 4,147 s each on 32 vCPUs (AMD EPYC, Intel Xeon).", "single points with a core hole in VASP, in PBEsol, then r²SCAN, 2 runs (207 atoms): 985 to 1,281 s each on 32 vCPUs (AMD EPYC)."]}